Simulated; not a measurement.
{"formula": "C16H2Br2F10N4", "space_group": "P-1", "property": "effective masses", "method": {"name": "r²SCAN+rVV10 without spin–orbit coupling or phonons, as the bare bands' conductivity masses, averaged over each edge's carriers at 300 K", "program": "The DFT code and BoltzTraP2 26.3.1"}, "notes": ["A carrier's mass is the harmonic mean over directions.", "The distance to the next band is the least at one k-point, among the states within 0.1 eV of the edge.", "A density-of-states mass gives the effective density of states at 300 K, and can lie under the conductivity mass where a band isn't parabolic.", "Values are capped at 50 mₑ. A heavier mass is only rough, and the interpolation's noise can make it far too light.", "Coordinates of k are in the reciprocal axes of the conventional cell.", "The remaining notes are on the crystal's structure and ground state.", "In a crystal of molecules, the gap in r²SCAN+rVV10 was typically 35 to 45% narrower than by G₀W₀ in our tests."], "caution": "Some of these results are doubtful; see the notes after them.", "structure": {"cell": {"a": 4.827, "b": 8.523, "c": 10.096, "alpha": 90.64, "beta": 93.46, "gamma": 103.4}, "sites": [["C", "2i", 0.0198, 0.1966, 0.3119], ["C", "2i", 0.0793, 0.9731, 0.4527], ["C", "2i", 0.1329, 0.0576, 0.334], ["C", "2i", 0.138, 0.7528, 0.596], ["C", "2i", 0.1907, 0.8354, 0.4727], ["C", "2i", 0.3245, 0.6953, 0.0628], ["C", "2i", 0.374, 0.8747, 0.2716], ["C", "2i", 0.4702, 0.1872, 0.8372], ["H", "2i", 0.0603, 0.2584, 0.2196], ["N", "2i", 0.2844, 0.0068, 0.2424], ["N", "2i", 0.3398, 0.7859, 0.3797], ["Br", "2i", 0.293, 0.5741, 0.6291], ["F", "2i", 0.123, 0.7645, 0.0109], ["F", "2i", 0.1977, 0.562, 0.1243], ["F", "2i", 0.2814, 0.2688, 0.7842], ["F", "2i", 0.3253, 0.0646, 0.9063], ["F", "2i", 0.4679, 0.6539, 0.9648]], "relaxed_in": "r²SCAN+rVV10", "starting_structure": "a measured one from the Crystallography Open Database"}, "values": {"electron_mass_mₑ": 16, "electron_masses_by_direction_mₑ": {"at 14° from b": 8.1, "at 15° from the normal to the bc plane": 17, "normal to the ab plane": "over 50"}, "electron_density_of_states_mass_mₑ": 12, "effective_density_of_conduction_states_at_300_K_per_cm3": 1e+21, "conduction_bottom_at": "zone-boundary point k = (0.5, 0, 0)", "distance_to_the_next_conduction_band_eV": 1.01, "hole_mass_mₑ": 3.0, "hole_masses_by_direction_mₑ": {"at 5° from a": 1.1, "at 5° from the normal to the ac plane": 8.2, "normal to the ab plane": "over 50"}, "hole_density_of_states_mass_mₑ": 5.8, "effective_density_of_valence_states_at_300_K_per_cm3": 3.5e+20, "valence_top_at": "near k = (−0.47, 0.34, 0.4)", "distance_to_the_next_valence_band_eV": 0.08}, "ground_state": {"method": "r²SCAN+rVV10", "program": "dft", "energy_above_hull_meV_per_atom": 194, "magnetic_order": "none"}, "notes_on_the_results": {"notes": ["Electrons, whose edge lies at the zone-boundary point k = (0.5, 0, 0): 8.12 mₑ at 14° from b, 16.7 at 15° from the normal to the bc plane and 450 normal to the ab plane, with a harmonic mean of 16.2. Their density-of-states mass, with all bands and valleys, is 11.7 mₑ. At the edge's own wavevector, the next band lies 1.15 eV higher. Among the states within 0.1 eV of the edge, that vertical distance falls to about 1.01 eV.", "Holes, whose edge lies at a point near k = (−0.47, 0.34, 0.4): 1.15 mₑ at 5° from a, 8.16 at 5° from the normal to the ac plane and 1500 normal to the ab plane, with a harmonic mean of 3.03. Their density-of-states mass, with all bands and valleys, is 5.79 mₑ. At the edge's own wavevector, the next band lies 0.20 eV lower. Among the states within 0.1 eV of the edge, that vertical distance falls to about 0.08 eV.", "HSE06 puts the valence top at zone-boundary point k = (0.5, −0.5, 0), so the holes' masses may differ from these."], "on_the_method": {"known_error": "We have no test on crystals of molecules or on bands as narrow as its electrons' and holes', whose masses depend strongly on the functional, and whose real carriers often hop as small polarons."}}, "run_times": {"this_property": ["r²SCAN+rVV10 single point with band energies, 6 runs (34 atoms, 30 k-points): from 8 s (bands at 74 k-points) to 43 s (bands at 266 k-points) on 16 vCPUs, summing to 2.4 min.", "BoltzTraP2, band interpolation and Boltzmann transport (34 atoms, 4 bands, 583 irreducible k-points): 5 s on 4 vCPUs (AMD EPYC).", "Together these used 38 vCPU-minutes."]}}